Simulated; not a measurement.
{"formula": "K2Mg2Se2S", "space_group": "C2/m", "property": "band gap", "method": {"name": "HSE06, without phonons or spin–orbit coupling, but for the values that name the coupling", "program": "dft", "known_error": "In our tests on 150 semiconductors to which it gave 1 to 4 eV, HSE06 missed the measured gap by 0.3 eV on average, and was up to about 1 eV too narrow in ionic ones."}, "notes": ["Coordinates of k are in the reciprocal axes of the conventional cell."], "values": {"band_gap_eV": 3.5, "gap_type": "indirect", "valence_top_at": "zone-boundary point k = (1, 0, −0.5)", "conduction_bottom_at": "Γ", "least_direct_gap_eV": 3.55, "least_direct_gap_at": "Γ", "band_gap_with_spin_orbit_eV": 3.5}, "structure": {"cell": {"a": 13.795, "b": 4.214, "c": 7.836, "beta": 122.32}, "sites": [["K", "4i", 0.4356, 0, 0.6634], ["Mg", "4i", 0.1891, 0, 0.0728], ["Se", "4i", 0.1901, 0, 0.7381], ["S", "2a", 0, 0, 0]], "relaxed_in": "r²SCAN+rVV10", "starting_structure": "a calculated one from the Alexandria database"}, "ground_state": {"method": "r²SCAN+rVV10", "program": "dft", "energy_above_hull_meV_per_atom": 20, "band_gap_eV": 3.02, "magnetic_order": "none"}, "notes_on_the_results": {"notes": ["Spin–orbit coupling doesn't change the gap in r²SCAN on this structure, and so is taken not to change HSE06's."]}, "run_times": {"this_property": ["HSE06 single point with band energies (7 atoms, 36 k-points, bands at 4 k-points): 12 s on 16 vCPUs (Intel Xeon).", "r²SCAN single point, 2 runs (7 atoms): 11 s (48 k-points) and 22 s (225 k-points) on 4 vCPUs (Intel Xeon).", "r²SCAN single point with band energies, 2 runs (7 atoms, 48 k-points): 6 s (bands at 20 k-points) and 14 s (bands at 103 k-points) on 4 vCPUs.", "r²SCAN+SOC single point with band energies (7 atoms, 48 k-points, with a search for the band edges over many further k-points): 11 s on 16 vCPUs (Intel Xeon).", "Together these used 9.7 vCPU-minutes.", "Of these, the runs added for a study of the band edges with spin–orbit coupling (methods run: r²SCAN, r²SCAN+SOC) used 6.5 vCPU-minutes.", "A calculation may also rest on runs that weren't added for it."]}}